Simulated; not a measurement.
{"formula": "Ag2Nb(S2)(P2S6)", "space_group": "Pnma", "property": "relaxed structure and ground state", "method": {"name": "vdW-DF3-opt2", "program": "VASP 6.6.1", "in_general": "The crystal is relaxed with density functional theory in VASP, a plane-wave PAW code, using vdW-DF3-opt2, a nonlocal van der Waals functional, with spin. DFT starts from a learned potential's guess (PET-MAD or PET-OMat) where that lies near the starting structure, and from the starting structure too where the guess goes far. A few collinear magnetic orders are tried wherever a moment survives, and the relaxation keeps the starting symmetry unless such an order lowers it. All this is at 0 K, for perfectly ordered crystals, without zero-point energy, spin–orbit coupling or a Hubbard U. VASP gives the energies, forces and stresses, and our own optimiser moves the atoms and the cell, with the stress corrected for the finite cutoff."}, "structure": {"cell": {"a": 12.114, "b": 26.643, "c": 6.739}, "sites": [["Ag", "8d", 0.0783, 0.0535, -0.0004], ["Ag", "8d", 0.1583, 0.0405, 0.5545], ["Nb", "8d", 0.139, 0.6961, 0.9828], ["P", "8d", 0.113, 0.6071, 0.3234], ["P", "8d", 0.1659, 0.6075, 0.6444], ["S", "4c", 0.0309, 0.25, 0.0428], ["S", "4c", 0.191, 0.25, 0.5133], ["S", "4c", 0.2898, 0.25, 0.7581], ["S", "4c", 0.4335, 0.25, 0.2102], ["S", "8d", 0.0106, 0.6657, 0.2694], ["S", "8d", 0.0248, 0.6234, 0.7968], ["S", "8d", 0.0391, 0.5373, 0.2934], ["S", "8d", 0.2494, 0.5402, 0.6935], ["S", "8d", 0.2327, 0.1667, 0.1937], ["S", "8d", 0.2525, 0.623, 0.1651]], "relaxed_in": "vdW-DF3-opt2", "starting_structure": "a measured one from the Crystallography Open Database", "before_relaxation": {"space_group": "Pnma", "cell": {"a": 12.219, "b": 26.372, "c": 6.752}, "sites": [["Ag", "8d", 0.0848, 0.0546, 0.0133], ["Ag", "8d", 0.1493, 0.0437, 0.5078], ["Nb", "8d", 0.1325, 0.6956, 0.9667], ["P", "8d", 0.1068, 0.6064, 0.3074], ["P", "8d", 0.1576, 0.6071, 0.6257], ["S", "4c", 0.0351, 0.25, 0.0604], ["S", "4c", 0.2002, 0.25, 0.4996], ["S", "4c", 0.2977, 0.25, 0.7404], ["S", "4c", 0.4388, 0.25, 0.1957], ["S", "8d", 0.005, 0.6645, 0.251], ["S", "8d", 0.0188, 0.6228, 0.7765], ["S", "8d", 0.0309, 0.5375, 0.2804], ["S", "8d", 0.2346, 0.5393, 0.6737], ["S", "8d", 0.2417, 0.1659, 0.1764], ["S", "8d", 0.2434, 0.6213, 0.1479]]}}, "values": {"volume_Å3_per_atom": 20.91, "density_g_per_cm3": 3.83, "formation_energy_eV_per_atom": -0.418, "band_gap_eV": 1.46, "least_direct_gap_eV": 1.53, "magnetic_order": "none"}, "measured": ["The calculation began from the structure of COD 1509676 (Wu and Bensch, Journal of Solid State Chemistry, 2008, doi:10.1016/j.jssc.2008.11.017)."], "notes_on_the_results": {"notes": ["Relaxed Ag₂Nb(S₂)(P₂S₆): space group Pnma, 104 atoms in the primitive cell, 20.91 Å³ per atom, 3.83 g/cm³", "Neighbours: Ag1 has 4 S (3 at 2.47 to 2.63 and 1 at 3.16 Å) and 1 Ag at 3.17 Å [AgS₄, with angles of 72 to 151°; 2 more S at 3.57 to 3.66 Å]. Ag2 has 5 S (4 at 2.56 to 2.68 and 1 at 3.08 Å) and 1 Ag at 3.17 Å. Nb has 8 S at 2.49 to 2.69 Å and 1 Nb at 2.87 Å. P1 and P2 have 3 S at 2.03 to 2.09 Å and 1 P at 2.26 Å. S1, S2, S3 and S4 have 1 S at 2.04 Å and 2 Nb at 2.49 to 2.52 Å. S5 and S9 have 1 P at 2.03 Å and 1 Nb at 2.61 Å (P–S–Nb 90°). S6 and S10 have 1 P at 2.04 Å, 1 Ag at 2.56 to 2.63 Å and 1 Nb at 2.68 to 2.69 Å. S7 has 1 P at 2.07 Å and 4 Ag (2 at 2.47 to 2.60 and 2 at 3.08 to 3.16 Å). S8 has 1 P at 2.09 Å and 3 Ag (1 at 2.49, 1 at 2.59 and 1 at 2.68 Å). The shortest Ag–P distance is 3.49 Å.", "DFT ends in this structure both from the starting structure and from a learned potential's guess.", "Formation energy: −0.418 eV per atom, from fcc Ag (space group Fm-3m), bcc Nb (space group Im-3m), black P (space group Cmce; measured enthalpies usually start from red P or else from white P, which lies higher) and orthorhombic S₈ (space group Fddd).", "Magnetism: no moments survive from a start with parallel spins.", "Band gap (vdW-DF3-opt2): 1.46 eV, indirect, from Γ to a point near k = (0.08, 0, 0.22). At their nearest, the two edges' k-points lie 0.21 Å⁻¹ apart. The least direct gap is 1.53 eV, at a point near k = (0.08, 0, 0.11). Here k is in the reciprocal axes of the conventional cell."]}, "run_times": {"this_calculation": ["The learned potential PET-MAD, first guess at the structure, which DFT may not use (104 atoms): 31 s on 4 vCPUs (AMD EPYC).", "VASP, vdW-DF3-opt2 single point, 3 runs (104 atoms): from 23 min (4 k-points, spin-polarised, light settings) to 61 min (12 k-points) on 32 vCPUs, summing to 2.1 h.", "The learned potential PET-OMat, finite-difference Hessian to precondition DFT's relaxation, 2 runs (104 atoms): 32 to 40 s each on 4 vCPUs (AMD EPYC).", "VASP, vdW-DF3-opt2 relaxation, 2 runs (104 atoms, 4 k-points): 3.1 h (8 steps) and 4.6 h (13 steps) on 32 vCPUs.", "VASP, vdW-DF3-opt2 single point with band energies (104 atoms, 6 k-points, bands at 62 k-points): 5.1 h on 32 vCPUs (Intel Xeon).", "Together these used 477 vCPU-hours."]}}